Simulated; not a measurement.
{"film": "amorphous In–Ga–Zn oxide (In:Ga:Zn = 2:1:3)", "defect": "one added H", "method": "Plane-wave PAW DFT in VASP 6.6.1, with the potentials In_d, Ga_d_GW, Zn, O and H, at 450 eV, in a periodic amorphous cell of about 72 metal atoms, made self-consistent at the one k-point (¼, ¼, ¼). Each run begins with a rough one in PBEsol, which in a charged cell gives a BRMIX warning, as it starts from neutral atoms. Every run is a single point at a structure that r²SCAN relaxed in our DFT code, in a cell that a learned potential had quenched. A defect's structure is a minimum from a search about one site. It needn't be the lowest there, nor its charge the stable one. The cell has one defect for about 100 O, and a uniform background cancels any charge. Its O are matched to the perfect film's by the least movement, which also names any vacant site, and a distance from the defect is from the nearest of that site and its H. r²SCAN and LAK are meta-GGAs, and HSE06 is a screened hybrid. A shift is a core electron's binding energy, as XPS sees it, less its element's mean in the perfect cell. An initial-state shift has no hole, and is that of the depth of r²SCAN's 1s level, for the metals too. A shift with the hole comes from the cost in total energy of taking an electron from one atom's O 1s, In 3d, Ga 2p or Zn 2p shell and out of the cell, while the valence electrons relax, without spin, and the atoms and the other core electrons are held. That cost less the 1s level's depth is set against its mean over eight O, or two atoms of that metal, drawn at random from the perfect cell, and the difference is added to the initial-state shift. A defect's cell is aligned with the perfect one on the levels of the half of the atoms that lie furthest from the defect. The atoms described are any hydroxyl's O, the nearest metal to any H on metal and, where electrons are trapped, the nearby metal or pair of metals whose spheres gain most s electrons in r²SCAN. Beside an H, those must also match the metals that hold the electrons in our DFT code. If that leaves no O or no metal, the most changed one is added, which is that within 4 Å whose 1s level the defect moves most, up or down. In, Ga and Zn count as bonded to O within 2.65, 2.35 and 2.5 Å, and to H within 2.45, 2.2 and 2.25, and H to O within 1.3.", "film's_making": "The film is modelled by 7 cubic, periodic and stoichiometric cells of 162 atoms, with no surface and no hydrogen of their own. A learned potential cooled each from a melt, at 10 K/ps from 1,900 to 700 K, at no pressure. 3 more of this film's cells were dropped for beginning to crystallise. r²SCAN relaxed the cells to zero pressure, though a cube keeps a shear stress of about 1 GPa, and aged them: it put a vacancy (neutral, and +2) or a proton at each O, or a hydride beside each metal atom, relaxed, undid that and relaxed again, and kept any form that was over 0.04 eV lower with no O–O or metal–metal bond. A wider search can still find lower ones. A sputtered or ALD film isn't made so, and its structure may differ.", "known_errors": "An initial-state shift can have the wrong sign beside a defect: in our first 450 or so defects, r²SCAN's hole added 0.4 to 1.0 eV at a hydroxyl, and took 0.3 to 1.0 eV from a metal with trapped electrons, 0.2 ± 0.1 from a hydride's metal and 0.1 ± 0.2 from an O beside a vacancy. Beside a charged defect that was alone, with no free carriers, the shifts would be roughly 0.2 eV higher for each positive charge and lower for each negative one, which can be 100% of them, and that isn't added. The few drawn atoms leave the zero of the shifts with a hole unsure by about 0.04 eV, or 8% of a shift of 0.5 eV. In five defects' cells, a cutoff of 600 eV or four k-points moved r²SCAN's shifts by at most 0.01 eV, or 2% of their mean size. Between gases, such shifts were within about 5% of those of PySCF with all electrons, though each metal had only two or three gases. No larger cell was tried, and no second code has repeated a film.", "lab_check": "Against hydroxyls' measured O 1s shifts in eight crystalline hydroxides and oxyhydroxides, r²SCAN's were 14% (0.16 eV) off on average, mostly too small, which passes our bar of 25%. LAK's and HSE06's were 12% off. In amorphous InGaZnO₄, ZnGa₂O₄ and ZnAl₂O₄, seven separations of O 1s from a metal's line, less the same in that metal's own oxide, were 92% (0.23 eV) off in r²SCAN, which misses that bar, though the sources themselves scatter by 0.1 to 0.3 eV. The shifts of metal–metal bonds in GaSe and InSe had the right sign and were 33% too small, but are too few for a test. No shift at a vacancy or a hydride was checked.", "series": "XPS shifts: added H atoms in amorphous In–Ga–Zn oxide (In:Ga:Zn = 2:1:3)", "cell": {"name": "cell 5, site 106", "atoms_with_no_defect": "In24 Ga12 Zn36 O90", "side_Å": 12.71, "film's_density_g/cm³": 6.06}, "charge": "−1", "hydrogen_is": "a hydroxyl", "atoms_within_4_Å_of_the_defect_or_described_below,_by_their_numbers_in_this_cell,_xyz_in_Å": "H 162: 0.00 0.00 0.00; O 106: 0.50 -0.01 0.86; O 116: -0.94 -0.09 -1.48; Zn 44: -1.44 -0.10 1.93; Ga 26: -0.02 1.46 -1.92; In 18: 1.14 -2.06 1.10; O 113: -2.21 1.21 0.79; O 145: 0.73 2.61 -0.54; In 22: 1.48 1.97 1.38; O 157: 1.77 0.63 -2.17; O 132: 1.09 -2.37 -1.26; Zn 43: -2.85 0.44 -0.83; Zn 42: 2.56 -0.98 -1.36; O 147: -0.87 -2.21 2.02; In 5: -0.41 -1.84 -2.65; O 85: 3.14 -1.43 0.52; Zn 47: -1.73 3.01 1.09; O 123: 3.26 1.86 0.04; O 134: -0.40 0.14 3.74; O 156: -0.13 3.02 2.32; O 97: 2.36 0.79 2.97; In 10: -0.74 3.56 -3.38", "about_this_form": ["Its H is bonded as at charge +1, and metals nearby trap the two further electrons. Except in Ga-rich films with no In, such forms nearly always lie over their site's form at +1 in HSE06, even with the Fermi level at the conduction edge."], "atoms": [{"line": "O 1s of atom 106", "is": "a hydroxyl's O", "neighbours_(and_how_many_O_each_metal_has)": "In at 2.16 Å (6 O), Zn at 2.21 Å (5 O), In at 2.27 Å (6 O); H at 0.993 Å", "from_the_defect_Å": 0.99, "in_the_perfect_film": "Ga at 1.87 Å (5 O), In at 2.14 Å (6 O), Zn at 2.22 Å (5 O), In at 2.25 Å (6 O)", "moved_from_there_Å": 0.2, "initial-state_shift_in_r²SCAN_eV": 0.55, "of_which_the_change_from_the_perfect_film_eV": 0.58, "shift_with_the_hole_eV": {"r²SCAN": 0.99, "LAK": 1.13, "HSE06": 1.01}}, {"line": "Ga 2p of atom 26", "is": "a metal with a share of the trapped electrons", "neighbours": "O at 1.85, 1.95 and 1.98 Å; nearest metal In at 2.66 Å", "from_the_defect_Å": 2.41, "in_the_perfect_film": "O at 1.81, 1.87, 1.88, 2.09 and 2.24 Å; nearest metal Zn at 2.95 Å", "moved_from_there_Å": 1.29, "s_electrons_gained_in_r²SCAN": 0.13, "initial-state_shift_in_r²SCAN_eV": 0.26, "of_which_the_change_from_the_perfect_film_eV": 0.21, "shift_with_the_hole_eV": {"r²SCAN": -0.31, "LAK": -0.34, "HSE06": -0.35}}, {"line": "In 3d of atom 10", "is": "a metal with a share of the trapped electrons", "neighbours": "O at 2.15, 2.19, 2.24 and 2.24 Å; nearest metal Ga at 2.66 Å", "from_the_defect_Å": 4.97, "in_the_perfect_film": "O at 2.04, 2.10, 2.10 and 2.12 Å; nearest metal Zn at 2.99 Å", "moved_from_there_Å": 0.45, "s_electrons_gained_in_r²SCAN": 0.06, "initial-state_shift_in_r²SCAN_eV": 0.19, "of_which_the_change_from_the_perfect_film_eV": -0.55, "shift_with_the_hole_eV": {"r²SCAN": -0.3, "LAK": -0.31, "HSE06": -0.35}}], "other_atoms_within_4_Å": {"columns": "the atom (and its neighbours), its distance from the defect in Å, its initial-state shift in r²SCAN, and the change in that from the perfect film, in eV", "rows": ["O 116 (InGaZn) 1.76 -0.05 0.09", "Zn 44 (5 O) 2.41 -0.09 -0.23", "In 18 (6 O) 2.60 0.07 0.11", "O 113 (Zn3, was GaZn3) 2.64 -0.84 -0.71", "O 145 (In3Ga) 2.76 -0.23 -0.17", "In 22 (6 O) 2.82 -0.15 0.08", "O 157 (InGaZn2) 2.87 0.34 0.10", "O 132 (In3Zn) 2.90 0.45 0.08", "Zn 43 (4 O) 3.00 -0.44 -0.05", "Zn 42 (4 O) 3.06 0.46 0.16", "O 147 (InGaZn2) 3.12 -0.13 -0.03", "In 5 (5 O) 3.26 0.27 0.22", "O 85 (In2Zn2) 3.49 0.22 0.07", "Zn 47 (4 O) 3.64 -0.69 -0.38", "O 123 (In3Zn) 3.75 -0.06 0.08", "O 134 (GaZn3) 3.76 0.05 -0.09", "O 156 (In2Zn2) 3.81 -0.47 -0.06", "O 97 (InGaZn2) 3.87 0.09 -0.02"]}, "initial-state_shifts_in_r²SCAN_of_the_cell's_89_O_other_than_a_hydroxyl's": {"mean_change_from_the_perfect_film_of_the_11_within_4_Å_eV": -0.06, "greatest_eV": {"here": 0.62, "at_the_same_sites_in_the_perfect_film": 0.69}, "number_over_+0.8_eV": {"here": 0, "at_the_same_sites_in_the_perfect_film": 0}}, "rough_addition_to_the_shifts_beside_the_defect_if_it_were_alone,_with_no_background_or_free_carriers,_as_a_point_charge_in_the_film's_calculated_static_permittivity_eV": -0.19, "mean_seconds_for_one_hole_on_16_vCPUs,_with_the_last_two_starting_from_r²SCAN's_orbitals": {"the start in PBEsol": 220, "r²SCAN": 365, "LAK": 387, "HSE06": 2108}, "run_times": ["r²SCAN ground state, with core levels and field gradients, in VASP, 2 runs (162 to 163 atoms): 460 to 600 s each on 16 vCPUs (AMD EPYC, Intel Xeon).", "single points with a core hole in r²SCAN, then LAK, then HSE06, in VASP, 3 runs (163 atoms): 2,499 to 3,503 s each on 16 vCPUs (AMD EPYC, Intel Xeon).", "LAK ground state, with core levels and field gradients, in VASP (163 atoms): 891 s on 16 vCPUs (AMD EPYC).", "HSE06 ground state, with core levels and field gradients, in VASP (163 atoms): 3,227 s on 16 vCPUs (AMD EPYC)."]}